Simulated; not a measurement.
{"formula": "Y2I3", "space_group": "C2/m", "property": "effective masses", "method": {"name": "r²SCAN+rVV10 without spin–orbit coupling or phonons, as the bare bands' conductivity masses, averaged over each edge's carriers at 300 K", "program": "The DFT code and BoltzTraP2 26.3.1", "known_error": "We have no test on bands as narrow as its holes', whose masses depend strongly on the functional, and whose real carriers often hop as small polarons, while in our tests the electrons' masses of 12 semiconductors were 8% off HSE06's."}, "notes": ["A carrier's mass is the harmonic mean over directions.", "The distance to the next band is the least at one k-point, among the states within 0.1 eV of the edge.", "Coordinates of k are in the reciprocal axes of the conventional cell."], "caution": "Some of these results are doubtful; see the notes after them.", "structure": {"cell": {"a": 18.617, "b": 4.067, "c": 10.879, "beta": 109.92}, "sites": [["Y", "4i", 0.0805, 0, 0.4649], ["Y", "4i", 0.4212, 0, 0.252], ["I", "4i", 0.1438, 0, 0.964], ["I", "4i", 0.294, 0, 0.3678], ["I", "4i", 0.4179, 0, 0.7546]], "relaxed_in": "r²SCAN+rVV10", "starting_structure": "a calculated one from the Alexandria database"}, "values": {"electron_mass_mₑ": 1.2, "electron_masses_by_direction_mₑ": {"along b": 0.81, "at 5° from c": 1.4, "at 5° from the normal to the bc plane": 2.2}, "electron_density_of_states_mass_mₑ": 1.9, "effective_density_of_conduction_states_at_300_K_per_cm3": 6.7e+19, "conduction_bottom_at": "near k = (0, 0.44, 0.5)", "distance_to_the_next_conduction_band_eV": 0.31, "hole_mass_mₑ": 5.3, "hole_masses_by_direction_mₑ": {"at 18° from [101]": 3.4, "along b": 5.1, "at 13° from [10−1]": 14}, "hole_density_of_states_mass_mₑ": 7.3, "effective_density_of_valence_states_at_300_K_per_cm3": 5e+20, "valence_top_at": "near k = (0, 0.19, 0)", "distance_to_the_next_valence_band_eV": 0.07}, "ground_state": {"method": "r²SCAN+rVV10", "program": "dft", "energy_above_hull_meV_per_atom": 27, "magnetic_order": "none"}, "notes_on_the_results": {"notes": ["HSE06 puts the valence top at Γ, so the holes' masses may differ from these.", "The remaining notes are on the crystal's structure and ground state.", "At its size, the gap in r²SCAN+rVV10 is typically 20 to 40% too narrow, by our tests, and can be under half the real one."]}, "run_times": {"this_property": ["r²SCAN+rVV10 single point with band energies, 5 runs (10 atoms, 60 k-points): from 15 s (bands at 43 k-points) to 43 s (bands at 320 k-points) on 16 vCPUs (Intel Xeon), summing to 2.1 min.", "r²SCAN+rVV10 single point with band energies (10 atoms, 60 k-points, bands at 2 k-points): 16 s on 4 vCPUs (Intel Xeon).", "BoltzTraP2, band interpolation and Boltzmann transport (10 atoms, 5 bands, 540 irreducible k-points): 5 s on 4 vCPUs (AMD EPYC).", "Together these used 35 vCPU-minutes."]}}